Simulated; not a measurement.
{"formula": "Na2PbP2O7", "space_group": "P-1", "property": "effective masses", "method": {"name": "r²SCAN without spin–orbit coupling or phonons, as the bare bands' conductivity masses, averaged over each edge's carriers at 300 K", "program": "The DFT code and BoltzTraP2 26.3.1"}, "notes": ["A carrier's mass is the harmonic mean over directions.", "The distance to the next band is the least at one k-point, among the states within 0.1 eV of the edge.", "Spin–orbit coupling on its heavy atoms can change the masses markedly.", "Coordinates of k are in the reciprocal axes of the conventional cell.", "The remaining notes are on the crystal's structure and ground state.", "The gap in r²SCAN is typically 20 to 30% too narrow, by our tests.", "With spin–orbit coupling a gap in r²SCAN is usually too narrow, so it needn't be nearer the real one than the gap without."], "caution": "Some of these results are doubtful; see the notes after them.", "values": {"electron_mass_mₑ": 1.3, "electron_masses_by_direction_mₑ": {"at 19° from [110]": 0.73, "at 5° from [101]": 1.5, "at 23° from [1−1−1]": 2.8}, "electron_density_of_states_mass_mₑ": 1.6, "effective_density_of_conduction_states_at_300_K_per_cm3": 4.9e+19, "conduction_bottom_at": "zone-boundary point k = (0.5, −0.5, 0)", "distance_to_the_next_conduction_band_eV": 0.4, "hole_mass_mₑ": 4.4, "hole_masses_by_direction_mₑ": {"at 5° from [101]": 2.8, "at 26° from [10−1]": 3.6, "at 3° from the normal to the ac plane": 19}, "hole_density_of_states_mass_mₑ": 6.2, "effective_density_of_valence_states_at_300_K_per_cm3": 3.9e+20, "valence_top_at": "zone-boundary point k = (0.5, −0.5, 0)", "distance_to_the_next_valence_band_eV": 0.07}, "structure": {"cell": {"a": 5.502, "b": 6.915, "c": 9.371, "alpha": 105.9, "beta": 96.77, "gamma": 108.7}, "sites": [["Na", "2i", 0.0909, 0.2856, 0.4927], ["Na", "2i", 0.3488, 0.6325, 0.2711], ["Pb", "2i", 0.1378, 0.1306, 0.8732], ["P", "2i", 0.2512, 0.6374, 0.8589], ["P", "2i", 0.4776, 0.8602, 0.6577], ["O", "2i", 0.0143, 0.6941, 0.8168], ["O", "2i", 0.2163, 0.4076, 0.7605], ["O", "2i", 0.2357, 0.0258, 0.342], ["O", "2i", 0.3257, 0.0134, 0.6748], ["O", "2i", 0.332, 0.6553, 0.5241], ["O", "2i", 0.3441, 0.6793, 0.027], ["O", "2i", 0.4962, 0.7978, 0.8137]], "relaxed_in": "r²SCAN", "starting_structure": "a measured one from the Crystallography Open Database"}, "ground_state": {"method": "r²SCAN", "program": "dft", "energy_above_hull_meV_per_atom": 0, "magnetic_order": "none"}, "notes_on_the_results": {"on_the_method": {"known_error": "We have no test on bands as narrow as its holes', whose masses depend strongly on the functional, and whose real carriers often hop as small polarons."}}, "run_times": {"this_property": ["r²SCAN single point with band energies, 6 runs (24 atoms, 40 k-points): from 5 s (bands at 1 k-point) to 26 s (bands at 298 k-points) on 16 vCPUs (AMD EPYC), summing to 1.8 min.", "BoltzTraP2, band interpolation and Boltzmann transport (24 atoms, 6 bands, 618 irreducible k-points): 10 s on 4 vCPUs (Intel Xeon).", "Together these used 29 vCPU-minutes."]}}